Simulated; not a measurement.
{"formula": "Ba2Au4Ga3Sn", "space_group": "P-4m2", "property": "orbital make-up of the electronic states", "method": {"name": "r²SCAN, with Löwdin's projections of the states", "program": "our DFT code", "known_error": "In our tests on 61 crystals, our DFT code and VASP agreed within 0.05 eV on a centre and 1 point on a share nine times in ten, but another choice of orbitals often changes a share by 10 to 60% of itself, and typically moves a centre by 0.1 eV, or by 0.3 for an early metal's d and 0.7 for a metal's p."}, "notes": ["Our DFT code projects the states on free atoms' orbitals, made orthogonal by Löwdin's method, and our own script averages over energy, so counts and shares are approximate.", "A shell's centre is the mean energy of the middle 80% of its filled states, over all its element's atoms, and its marks are the means around their 10% and 90% points. Its count includes its share of the bonds, so a formally empty shell has one too.", "Energies are from the Fermi level, and states are counted down to −12 eV, or −17 for Ba 5p, Ga 4s, Ga 4p, Sn 5s and Sn 5p. A shell may have gaps between its marks, so its centre is a mean and needn't be a level. Weight in a distant band can pull a mark far out, and the centre too.", "Densities of states are of both spins, and are converged to about 5%, except beside narrow peaks and in dips. Those at the Fermi level are averaged over about 0.1 eV, so beside a steep edge they take in its tail.", "The rest of the states lies in shells that aren't named, such as most elements' outer s, or in no orbital, as between the atoms. Most metals' empty p shells aren't projected on, so their neighbours' counts and shares take in part of that weight.", "The empty d shell of Ba is projected on for the shares, and not for the counts.", "The d shell of Ba is wide enough to take in part of the neighbours' states, so its weight at the Fermi level can be too high.", "These states are calculated without spin–orbit coupling, which would split Au 5d, Ba 5p and Sn 5p."], "values": {"filled_shells": {"Ba 5p": {"electrons_per_atom": 6.0, "centre_eV": -13.64, "lower_mark_eV": -13.8, "upper_mark_eV": -12.8}, "Au 5d": {"electrons_per_atom": 9.6, "centre_eV": -4.93, "lower_mark_eV": -5.9, "upper_mark_eV": -3.8}, "Ga 4s": {"electrons_per_atom": 1.5, "centre_eV": -6.11, "lower_mark_eV": -8.6, "upper_mark_eV": -1.5}, "Ga 4p": {"electrons_per_atom": 2.5, "centre_eV": -2.92, "lower_mark_eV": -7.1, "upper_mark_eV": -0.3}, "Sn 5s": {"electrons_per_atom": 1.6, "centre_eV": -7.3, "lower_mark_eV": -9.4, "upper_mark_eV": -2.5}, "Sn 5p": {"electrons_per_atom": 3.0, "centre_eV": -2.92, "lower_mark_eV": -6.9, "upper_mark_eV": -0.5}}, "states_at_the_fermi_level_per_eV_per_atom": 0.56, "mean_states_per_eV_per_atom_in_ranges_from_the_fermi_level": {"−1.5 to 0 eV": 0.42, "−0.3 to 0 eV": 0.43, "0 to 0.3 eV": 0.5, "0 to 1.5 eV": 0.41}, "shares_at_the_fermi_level_percent": {"Ga 4p": 43, "Ba 5d": 25, "Sn 5p": 8, "Au 5d": 8, "Ga 4s": 4, "Sn 5s": 1, "the rest": 10}, "states_at_the_fermi_level_per_eV_per_atom_of_its_element": {"Ba 5d": 0.7, "Au 5d": 0.12, "Ga 4s": 0.081, "Ga 4p": 0.82, "Sn 5s": 0.056, "Sn 5p": 0.48}}, "structure": {"cell": {"a": 4.735, "c": 10.565}, "sites": [["Ba", "2g", 0, 0.5, 0.245], ["Au", "1a", 0, 0, 0], ["Au", "1b", 0.5, 0.5, 0], ["Au", "2g", 0, 0.5, 0.6382], ["Ga", "1c", 0.5, 0.5, 0.5], ["Ga", "2g", 0, 0.5, 0.8868], ["Sn", "1d", 0, 0, 0.5]], "relaxed_in": "r²SCAN", "starting_structure": "a calculated one from the Alexandria database"}, "ground_state": {"method": "r²SCAN", "program": "our DFT code", "energy_above_hull_meV_per_atom": 3, "magnetic_order": "none"}, "notes_on_the_results": {"notes": ["Within 1.5 eV of the Fermi level the density of states, per eV and atom and averaged over about 0.1 eV, is highest (0.57) at +0.05 eV. It stays above half of that from −1.93 to +1.33 eV, which reaches beyond those 1.5 eV. Within 1.5 eV of the Fermi level it is lowest (0.22) at the upper end of that range."]}, "run_times": {"this_property": ["Our DFT code, r²SCAN single point with density of states, 2 runs (10 atoms, 256 k-points, 1,372-point k-mesh for the density of states): 43 to 49 s each on 16 vCPUs (AMD EPYC).", "Of these, the runs added for the analysis of the shells (methods run: r²SCAN) used 11 vCPU-minutes.", "Of these, the runs added for the analysis of the Fermi level (methods run: r²SCAN) used 13 vCPU-minutes.", "A calculation may also rest on runs that weren't added for it."]}}